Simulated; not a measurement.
{"formula": "Ba2GeTe2S2", "space_group": "P2_1/m", "property": "Seebeck coefficient against doping and temperature", "of": {"carriers": "electrons"}, "method": {"name": "Boltzmann equation at a constant relaxation time, on r²SCAN's bands with spin–orbit coupling and without rVV10", "program": "The DFT code and BoltzTraP2 26.3.1", "known_error": "In our only tests with gaps over 1 eV in r²SCAN, on three oxides and TiCoSb, whose gaps reach 2.2 eV, it fell short of all 14 measured coefficients, typically by a third. Our checks add no k-points between the lines that a note describes, so a value can occasionally be off by several times what they show, above all where many bands cross near an edge, as in a supercell."}, "notes": ["Each mass is that of one parabolic band with as many electrons and the same conductivity or Seebeck coefficient.", "The values without an axis are for grains of all orientations side by side. In so low a symmetry the axes are the conductivity's principal ones, which are found anew at each doping and temperature.", "While one sign of carrier conducts, the coefficient depends on how the relaxation time changes with energy, and not on its length. The second set of values has scattering in proportion to the density of states, which in doped crystals missed measurements by more, nearly always falling short, and sometimes had the wrong sign.", "Doping only moves the Fermi level in the static crystal's bands, which is crude at 10²¹ per cm³. Phonon drag and polarons are left out, and whether the crystal can be so doped or so heated isn't calculated.", "The remaining notes are on the crystal's structure and ground state.", "Without spin–orbit coupling, a narrow gap in r²SCAN+rVV10 of a compound of Sb, Te, Hg or Tl can be too wide as well as too narrow.", "With spin–orbit coupling a gap in r²SCAN+rVV10 is usually too narrow, so it needn't be nearer the real one than the gap without."], "caution": "Some of these results are doubtful; see the notes after them.", "structure": {"cell": {"a": 7.319, "b": 7.034, "c": 9.111, "beta": 108.2}, "sites": [["Ba", "2e", 0.2117, 0.25, 0.0529], ["Ba", "2e", 0.2097, 0.25, 0.5521], ["Ge", "2e", 0.7841, 0.25, 0.1963], ["Te", "2e", 0.6121, 0.25, 0.4032], ["Te", "2e", 0.6139, 0.25, 0.9036], ["S", "4f", 0.0144, 0.504, 0.7519]], "relaxed_in": "r²SCAN+rVV10", "starting_structure": "a calculated one from the Open Quantum Materials Database"}, "values": {"net_doping_per_cm3": [1e+18, 1e+19, 1e+20, 1e+21], "seebeck_coefficient_microvolt_per_K": {"300 K": [-461, -268, -112, -27], "600 K": [-566, -370, -188, -57], "900 K": [-615, -428, -238, -84]}, "seebeck_coefficient_with_scattering_by_density_of_states_microvolt_per_K": {"300 K": [-404, -212, -59, -5], "600 K": [-497, -301, -126, -13], "900 K": [-543, -358, -172, -29]}, "seebeck_coefficient_by_axis_microvolt_per_K": {"best conducting": {"300 K": [-463, -270, -114, -29], "600 K": [-571, -374, -192, -61], "900 K": [-627, -433, -243, -89]}, "second": {"300 K": [-460, -267, -113, -14], "600 K": [-562, -365, -182, -32], "900 K": [-565, -414, -222, -54]}, "third": {"300 K": [-447, -253, -89, -29], "600 K": [-539, -343, -162, -56], "900 K": [-579, -402, -215, -75]}}, "conductivity_over_relaxation_time_1e18_per_ohm_m_s": {"300 K": [0.053, 0.53, 5.0, 38], "600 K": [0.05, 0.49, 4.8, 37], "900 K": [0.046, 0.45, 4.4, 35]}, "conductivity_over_relaxation_time_by_axis_1e18_per_ohm_m_s": {"best conducting": {"300 K": [0.12, 1.2, 12, 94], "600 K": [0.11, 1.1, 11, 91], "900 K": [0.11, 1.1, 10, 86]}, "second": {"300 K": [0.023, 0.22, 2.1, 13], "600 K": [0.021, 0.21, 2.0, 12], "900 K": [0.019, 0.18, 1.7, 11]}, "third": {"300 K": [0.017, 0.17, 1.4, 7.2], "600 K": [0.013, 0.13, 1.2, 7.0], "900 K": [0.011, 0.11, 0.99, 6.5]}}, "undoped_seebeck_coefficient_microvolt_per_K": {"600 K": -159, "900 K": -171}, "undoped_seebeck_coefficient_with_scattering_by_density_of_states_microvolt_per_K": {"600 K": -16, "900 K": -70}, "undoped_seebeck_coefficient_by_axis_microvolt_per_K": {"best conducting": {"600 K": -734, "900 K": -578}, "second": {"600 K": 594, "900 K": 414}, "third": {"600 K": 202, "900 K": 117}}, "undoped_conductivity_over_relaxation_time_1e18_per_ohm_m_s": {"600 K": 0.00012, "900 K": 0.0075}, "undoped_conductivity_over_relaxation_time_by_axis_1e18_per_ohm_m_s": {"best conducting": {"600 K": 0.0002, "900 K": 0.012}, "second": {"600 K": 0.00013, "900 K": 0.0074}, "third": {"600 K": 4.7e-05, "900 K": 0.0025}}, "undoped_carriers_of_each_sign_per_cm3": {"600 K": 1400000000000000.0, "900 K": 9.8e+16}, "fermi_level_above_the_conduction_band_bottom_eV": {"300 K": [-0.07, -0.01, 0.09, 0.35], "600 K": [-0.21, -0.08, 0.06, 0.34], "900 K": [-0.36, -0.18, 0.01, 0.32]}, "conductivity_mass_in_electron_masses": {"300 K": [0.53, 0.53, 0.56, 0.74], "600 K": [0.57, 0.57, 0.59, 0.77], "900 K": [0.62, 0.62, 0.64, 0.81]}, "seebeck_mass_in_electron_masses": {"300 K": [0.78, 0.78, 0.89, 0.9], "600 K": [0.88, 0.89, 0.93, 0.97], "900 K": [0.93, 0.93, 0.95, 0.98]}, "highest_power_factor_over_relaxation_time_1e10_W_per_m_K2_s": {"300 K": 6.6, "600 K": 18, "900 K": 31}, "doping_at_that_power_factor_per_cm3": {"300 K": 2e+20, "600 K": 2e+20, "900 K": 3e+20}, "seebeck_coefficient_at_that_power_factor_microvolt_per_K": {"300 K": -86, "600 K": -134, "900 K": -150}, "with_a_coefficient_of_at_least_100_microvolt_per_K": {"highest_power_factor_over_relaxation_time_1e10_W_per_m_K2_s": {"300 K": 6.4}, "doping_at_that_power_factor_per_cm3": {"300 K": 1e+20}, "seebeck_coefficient_at_that_power_factor_microvolt_per_K": {"300 K": -101}}, "gap_of_these_bands_eV": 1.08}, "ground_state": {"method": "r²SCAN+rVV10", "program": "dft", "energy_above_hull_meV_per_atom": 0, "magnetic_order": "none"}, "notes_on_the_results": {"notes": ["The undoped crystal's own electrons and holes change the coefficient by 10 μV/K or more up to 10¹⁸ per cm³ at 900 K, and the second set's often at heavier doping and lower temperature too. Those values hang on the gap, and on giving electrons and holes the same relaxation time. r²SCAN usually makes a gap too narrow. HSE06 gives these bands a gap of 1.49 eV.", "The bands have a gap of 1.08 eV, against a gap of 1.18 eV without spin–orbit coupling.", "Within 0.3 eV of their bottom, the conduction bands have minima at the zone-boundary point k = (0.5, 0, 0) (one valley). Here k is in the reciprocal axes of the conventional cell. Valleys with a barrier of under 15 meV between them count as one. Where two bands cross, the interpolation can make the crossing look like a valley.", "The sums count the calculated bands' states within 1.2 eV of the band edges, with BoltzTraP2's limit on the Fermi function's argument (fd._FD_XMAX) set to 60. For the second set, our script finds the mean squared velocity at each energy in bins of 0.005 meV, on up to eight randomly shifted k-meshes.", "BoltzTraP2 interpolated the bands from 1,082 k-points that symmetry leaves distinct, and misses further points near the edges by about 1 meV. The crystal's lattice planes lie up to 8.7 Å apart, so each k-point near a band edge was put on a line of 12 across the zone, at right angles to those planes. As a check, the sums were repeated with lines of half as many, and with a Fourier series that is smoother from one line to the next, each time with other random shifts. That changes the given tables of Seebeck coefficients and conductivities by 1% or less, with a coefficient's size taken as at least 86 μV/K and at most 500.", "The undoped values hang on the gap, and the coefficient above all on the assumption that electrons and holes have the same relaxation time. At 600 and 900 K they hold only for a perfect crystal, since a real one's defects can outnumber so few carriers. At 300 K so few carriers cross the gap that they aren't given.", "The highest power factor is sought among the dopings of 10¹⁷ to 10²¹ per cm³ that give the coefficient the carriers' own sign, and leave the Fermi level within 0.5 eV of the gap. At 300 K its coefficient is under 100 μV/K in size, so the carriers' own conduction of heat would leave a poor thermoelectric."]}, "run_times": {"this_property": ["r²SCAN single point (14 atoms, 24 k-points): 14 s on 4 vCPUs (AMD EPYC).", "r²SCAN single point (14 atoms, 90 k-points): 10 s on 16 vCPUs (AMD EPYC).", "r²SCAN single point with band energies (14 atoms, 24 k-points, bands at 76 k-points): 15 s on 16 vCPUs (AMD EPYC).", "r²SCAN single point with band energies (14 atoms, 24 k-points, bands at 21 k-points): 22 s on 4 vCPUs (AMD EPYC).", "r²SCAN+SOC single point with band energies, 3 runs (14 atoms, 24 k-points): from 19 s (bands at 32 k-points) to 3.5 min (bands at 129 k-points) on 16 vCPUs, summing to 6.9 min.", "r²SCAN+SOC single point with band energies, 4 runs (14 atoms, 24 k-points): from 96 s to 2.8 min (both of those: bands at 193 k-points) on 16 vCPUs (Intel Xeon), summing to 9.2 min.", "BoltzTraP2, band interpolation and Boltzmann transport, 3 runs (14 atoms, 9 bands): from 12 s (925 irreducible k-points) to 16 s (1,082 irreducible k-points) on 4 vCPUs (AMD EPYC), summing to 41 s.", "BoltzTraP2, band interpolation and search for valleys (14 atoms, 9 bands, 318 irreducible k-points): 3 s on 4 vCPUs (AMD EPYC).", "Together these used 4.5 vCPU-hours."]}}